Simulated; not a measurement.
{"formula": "CdAl2Se4", "space_group": "I-4", "property": "spin–orbit splittings at the band edges", "method": {"name": "r²SCAN with spin–orbit coupling", "program": "dft", "known_error": "In our tests on 11 semiconductors with no atom heavier than tellurium, r²SCAN's split-off energies were typically 5% under the measured ones (in Carrier and Wei, arXiv:cond-mat/0403409), while its gaps are usually too narrow, and its spin splittings have had only one test against measurement (Sakano et al., arXiv:1205.3005)."}, "notes": ["The bands, and so the gap, were made self-consistent with spin–orbit coupling, with no atom moved.", "The remaining notes are on the crystal's structure and ground state.", "The gap in r²SCAN+rVV10 is typically 20 to 30% too narrow, by our tests."], "caution": "The crystal's structure or ground state is in some doubt; see the notes after the results.", "structure": {"cell": {"a": 5.774, "c": 10.72}, "sites": [["Cd", "2a", 0, 0, 0], ["Al", "2b", 0, 0, 0.5], ["Al", "2c", 0, 0.5, 0.25], ["Se", "8g", 0.2343, 0.228, 0.3623]], "relaxed_in": "r²SCAN+rVV10", "starting_structure": "a measured one from the Crystallography Open Database"}, "values": {"r²SCAN_gap_without_the_coupling_eV": 2.72, "r²SCAN_gap_with_the_coupling_eV": 2.6, "valence_top_at": "Γ", "conduction_bottom_at": "Γ", "valence_split_off_energy_eV": 0.37, "valence_spin_splitting_meV": 0, "valence_spin_splitting_coefficient_α_eV_Å": "under 0.05", "conduction_spin_splitting_meV": 0, "conduction_spin_splitting_coefficient_α_eV_Å": "under 0.05"}, "measured": ["Measured: band gap 3.07 eV (single crystal, 85 K, transmittance and reflectance).", "Measured: band gap 2.95 eV (single crystal, 295 K, transmittance and reflectance)."], "ground_state": {"method": "r²SCAN+rVV10", "program": "dft", "energy_above_hull_meV_per_atom": 0, "magnetic_order": "none"}, "notes_on_the_results": {"notes": ["Without the coupling, the valence edge at Γ has three levels within 60 meV. With it, the second pair of levels there lies 42 meV lower than the first, and the third 393 meV lower. That fits one threefold level which the crystal field has split, with a split-off energy of 369 meV, though the levels' orbitals weren't examined.", "Without the coupling, the conduction edge isn't a threefold level that lies clear of the other bands, so it gets no split-off energy.", "Spins at the valence edge: the band's two branches lie within 1 meV of each other. Near Γ they have no splitting that is linear in k, or one with a coefficient under 0.05 eV Å. The fit gives about 0.007, which is too small to be resolved here.", "Spins at the conduction edge: the band's two branches lie within 1 meV of each other. Near Γ they have no splitting that is linear in k, or one with a coefficient under 0.05 eV Å. The fit gives about 0.045, which is too small to be resolved here.", "The remaining notes are on the crystal's structure and ground state.", "Learned potentials relaxed some other structures of this formula and put them higher, and DFT didn't calculate them, so one may still be lower."]}, "run_times": {"this_property": ["r²SCAN single point, 2 runs (7 atoms): 7 s (4×4×4 k-mesh) and 17 s (245 k-points) on 4 vCPUs (AMD EPYC).", "r²SCAN single point with band energies, 2 runs (7 atoms, 4×4×4 k-mesh): 10 s (bands at 18 k-points) and 16 s (bands at 62 k-points) on 4 vCPUs (AMD EPYC).", "r²SCAN+SOC single point with band energies (7 atoms, 4×4×4 k-mesh, with a search for the band edges over many further k-points): 18 s on 16 vCPUs (AMD EPYC).", "Together these used 8.1 vCPU-minutes."]}}